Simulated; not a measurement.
{"formula": "AgInTe2", "space_group": "I-42d", "property": "relaxed structure and ground state", "method": {"name": "LDA", "program": "dft", "in_general": "The crystal is relaxed with density functional theory in a plane-wave PAW code, using LDA, the local density approximation, with spin. DFT starts from a learned potential's guess (PET-MAD or PET-OMat) where that lies near the starting structure, and from the starting structure too where the guess goes far. A few collinear magnetic orders are tried wherever a moment survives, and the relaxation keeps the starting symmetry unless such an order lowers it. All this is at 0 K, for perfectly ordered crystals, without zero-point energy, spin–orbit coupling, a Hubbard U or long-range dispersion forces.", "caveats": ["Its PAW files were made for PBE, and in tests two programs' LDA formation energies typically differed by 0.01 eV per atom, and by 0.02 in oxides."]}, "values": {"volume_Å3_per_atom": 31.88, "density_g_per_cm3": 6.22, "formation_energy_eV_per_atom": -0.205, "band_gap_eV": 0.0, "magnetic_order": "none"}, "structure": {"cell": {"a": 6.354, "c": 12.631}, "sites": [["Ag", "4a", 0, 0, 0], ["In", "4b", 0, 0, 0.5], ["Te", "8d", 0.2398, 0.25, 0.125]], "relaxed_in": "LDA", "starting_structure": "a measured one from the Crystallography Open Database", "before_relaxation": {"space_group": "I-42d", "cell": {"a": 6.467, "c": 12.633}, "sites": [["Ag", "4a", 0, 0, 0], ["In", "4b", 0, 0, 0.5], ["Te", "8d", 0.2618, 0.25, 0.125]]}}, "measured": ["Measured at an unlisted temperature: a = 6.467 Å and c = 12.633 Å (Kasiviswanathan et al., Journal of Materials Science Letters, 1986; COD 1509412). The relaxed volume is 3.5% smaller. In the measured cell, the relaxed fractional coordinates put every atom within 0.15 Å of its measured place."], "notes_on_the_results": {"notes": ["Relaxed AgInTe₂: space group I-42d, 8 atoms in the primitive cell, 31.88 Å³ per atom, 6.22 g/cm³", "Neighbours: Ag has 4 Te at 2.71 Å [AgTe₄ tetrahedron]. In has 4 Te at 2.78 Å [InTe₄ tetrahedron]. Te has 2 Ag at 2.71 Å and 2 In at 2.78 Å.", "Formation energy: −0.205 eV per atom, from fcc Ag (space group Fm-3m), tetragonal In (space group I4/mmm) and trigonal Te (space group P3_121).", "Magnetism: no moments. No lower state came from starting with parallel spins.", "Band gap (LDA): none, or under 0.05 eV, as the valence and conduction bands touch or nearly do. They are at most 0.04 eV apart, and the search goes no further. The density of states at the Fermi level, averaged over about 0.1 eV, is under 0.02 per eV per atom."]}, "run_times": {"this_calculation": ["LDA single point, 5 runs (8 atoms): from 5 s (147 k-points, light settings) to 19 s (147 k-points, spin-polarised, light settings) on 4 vCPUs (AMD EPYC), summing to 56 s.", "LDA relaxation (8 atoms, 147 k-points, 6 steps): 41 s on 4 vCPUs (AMD EPYC).", "LDA single point with band energies, 2 runs (8 atoms, 200 k-points): 11 s (bands at 3 k-points) and 34 s (bands at 100 k-points) on 4 vCPUs (AMD EPYC).", "LDA single point with band energies (8 atoms, 200 k-points, bands at 278 k-points): 30 s on 16 vCPUs (Intel Xeon).", "Together these used 17 vCPU-minutes."]}}